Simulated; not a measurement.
{"series": "an adatom's exchange into the top layer, as the top layers change (dopant: Sb; crystal: Si; face: (001)-2×1; cover: none)", "what_changes": "the top layers", "about": "These values are gathered from the members' own records, and the series may have further members that aren't given here. A pair of members is compared in the methods that have both. The methods disagree on it if two put it in opposite orders, each by more than any stated margin, and it's otherwise too close to tell if one is within that margin. Signs are counted likewise. A percentage is null where the mean size is within the margin. Agreement between methods doesn't show that they're right.", "quantities": [{"quantity": "the barrier from the lowest earlier minimum on the surface to the saddle, in eV", "methods_and_checks": ["Plane-wave PAW DFT on slabs in the DFT code, with no zero-point terms. A learned potential proposed the structures, r²SCAN+rVV10 converged them, and any other method is a single point on those. This sort of step hasn't been checked against measurements. Where 17 of our saddles' energies from the gas were set against experiments, mostly for small molecules on silicon and metals, r²SCAN+rVV10 was off by 0.38 eV on average (70% of their mean size), and too low in 16. On the same structures the error was 0.30 eV (55%) in rev-vdW-DF2, 0.28 eV (51%) in RPBE. RPBE has no dispersion term, so can put a state that dispersion binds, as it does a large adsorbed molecule, far too high. The methods' agreement is therefore also counted without it."], "members": [{"member": "the crystal's own", "note": "Its own record lists a doubt. ", "r²SCAN+rVV10": 1.24, "HSE06-D3(BJ)": 1.06, "rev-vdW-DF2": 0.98, "RPBE": 1.21}, {"member": "with its top layer of As", "note": "Its own record lists a doubt. The program warned of one of its states in HSE06-D3(BJ).", "r²SCAN+rVV10": 1.58, "HSE06-D3(BJ)": 1.61, "rev-vdW-DF2": 1.32, "RPBE": 1.45}, {"member": "with its top layer of Ge", "r²SCAN+rVV10": 0.94, "HSE06-D3(BJ)": 0.81, "rev-vdW-DF2": 0.69, "RPBE": 0.75}], "agreement": {"margin": 0.03, "all methods but RPBE": {"on_each_member's_sign": {"agree": 3, "disagree": 0}, "on_each_pair's_order": {"agree": 3, "disagree": 0}}, "all methods": {"on_each_member's_sign": {"agree": 3, "disagree": 0}, "on_each_pair's_order": {"agree": 3, "disagree": 0}}, "HSE06-D3(BJ) against r²SCAN+rVV10": {"on_each_member's_sign": {"agree": 3, "disagree": 0}, "on_each_pair's_order": {"agree": 3, "disagree": 0}, "mean_difference": -0.0933, "mean_absolute_difference_as_percent_of_the_mean_size": 9.0, "mean_absolute_difference_in_changes_between_members_as_percent_of_their_mean_size": 32.8}, "rev-vdW-DF2 against r²SCAN+rVV10": {"on_each_member's_sign": {"agree": 3, "disagree": 0}, "on_each_pair's_order": {"agree": 3, "disagree": 0}, "mean_difference": -0.257, "mean_absolute_difference_as_percent_of_the_mean_size": 20.5, "mean_absolute_difference_in_changes_between_members_as_percent_of_their_mean_size": 1.6}, "RPBE against r²SCAN+rVV10": {"on_each_member's_sign": {"agree": 3, "disagree": 0}, "on_each_pair's_order": {"agree": 3, "disagree": 0}, "mean_difference": -0.117, "mean_absolute_difference_as_percent_of_the_mean_size": 9.3, "mean_absolute_difference_in_changes_between_members_as_percent_of_their_mean_size": 25.0}}}, {"quantity": "the largest rise on the whole way from the reactants to the products, any desorption included, in eV", "methods_and_checks": ["Plane-wave PAW DFT on slabs in the DFT code, with no zero-point terms. A learned potential proposed the structures, r²SCAN+rVV10 converged them, and any other method is a single point on those. This sort of step hasn't been checked against measurements. Where 17 of our saddles' energies from the gas were set against experiments, mostly for small molecules on silicon and metals, r²SCAN+rVV10 was off by 0.38 eV on average (70% of their mean size), and too low in 16. On the same structures the error was 0.30 eV (55%) in rev-vdW-DF2, 0.28 eV (51%) in RPBE. RPBE has no dispersion term, so can put a state that dispersion binds, as it does a large adsorbed molecule, far too high. The methods' agreement is therefore also counted without it."], "members": [{"member": "the crystal's own", "note": "Its own record lists a doubt. ", "r²SCAN+rVV10": 1.24, "HSE06-D3(BJ)": 1.06, "rev-vdW-DF2": 0.98, "RPBE": 1.21}, {"member": "with its top layer of As", "note": "Its own record lists a doubt. The program warned of one of its states in HSE06-D3(BJ).", "r²SCAN+rVV10": 1.58, "HSE06-D3(BJ)": 1.61, "rev-vdW-DF2": 1.32, "RPBE": 1.45}, {"member": "with its top layer of Ge", "r²SCAN+rVV10": 0.94, "HSE06-D3(BJ)": 0.81, "rev-vdW-DF2": 0.69, "RPBE": 0.75}], "agreement": {"margin": 0.03, "all methods but RPBE": {"on_each_member's_sign": {"agree": 3, "disagree": 0}, "on_each_pair's_order": {"agree": 3, "disagree": 0}}, "all methods": {"on_each_member's_sign": {"agree": 3, "disagree": 0}, "on_each_pair's_order": {"agree": 3, "disagree": 0}}, "HSE06-D3(BJ) against r²SCAN+rVV10": {"on_each_member's_sign": {"agree": 3, "disagree": 0}, "on_each_pair's_order": {"agree": 3, "disagree": 0}, "mean_difference": -0.0933, "mean_absolute_difference_as_percent_of_the_mean_size": 9.0, "mean_absolute_difference_in_changes_between_members_as_percent_of_their_mean_size": 32.8}, "rev-vdW-DF2 against r²SCAN+rVV10": {"on_each_member's_sign": {"agree": 3, "disagree": 0}, "on_each_pair's_order": {"agree": 3, "disagree": 0}, "mean_difference": -0.257, "mean_absolute_difference_as_percent_of_the_mean_size": 20.5, "mean_absolute_difference_in_changes_between_members_as_percent_of_their_mean_size": 1.6}, "RPBE against r²SCAN+rVV10": {"on_each_member's_sign": {"agree": 3, "disagree": 0}, "on_each_pair's_order": {"agree": 3, "disagree": 0}, "mean_difference": -0.117, "mean_absolute_difference_as_percent_of_the_mean_size": 9.3, "mean_absolute_difference_in_changes_between_members_as_percent_of_their_mean_size": 25.0}}}, {"quantity": "the reaction energy, in eV", "methods_and_checks": ["Plane-wave PAW DFT on slabs in the DFT code, with no zero-point terms. A learned potential proposed the structures, r²SCAN+rVV10 converged them, and any other method is a single point on those. This sort of step hasn't been checked against measurements. Where 17 of our saddles' energies from the gas were set against experiments, mostly for small molecules on silicon and metals, r²SCAN+rVV10 was off by 0.38 eV on average (70% of their mean size), and too low in 16. On the same structures the error was 0.30 eV (55%) in rev-vdW-DF2, 0.28 eV (51%) in RPBE. RPBE has no dispersion term, so can put a state that dispersion binds, as it does a large adsorbed molecule, far too high. The methods' agreement is therefore also counted without it."], "members": [{"member": "the crystal's own", "note": "Its own record lists a doubt. ", "r²SCAN+rVV10": -0.29, "HSE06-D3(BJ)": -0.34, "rev-vdW-DF2": -0.28, "RPBE": -0.1}, {"member": "with its top layer of As", "note": "Its own record lists a doubt. ", "r²SCAN+rVV10": 0.12, "HSE06-D3(BJ)": 0.07, "rev-vdW-DF2": 0.12, "RPBE": 0.14}, {"member": "with its top layer of Ge", "r²SCAN+rVV10": -0.32, "HSE06-D3(BJ)": -0.32, "rev-vdW-DF2": -0.39, "RPBE": -0.39}], "agreement": {"margin": 0.03, "all methods but RPBE": {"on_each_member's_sign": {"agree": 3, "disagree": 0}, "on_each_pair's_order": {"agree": 2, "disagree": 0, "too_close_to_tell": 1}}, "all methods": {"on_each_member's_sign": {"agree": 3, "disagree": 0}, "on_each_pair's_order": {"agree": 2, "disagree": 0, "too_close_to_tell": 1}}, "HSE06-D3(BJ) against r²SCAN+rVV10": {"on_each_member's_sign": {"agree": 3, "disagree": 0}, "on_each_pair's_order": {"agree": 2, "disagree": 0, "too_close_to_tell": 1}, "mean_difference": -0.0333, "mean_absolute_difference_as_percent_of_the_mean_size": 13.7, "mean_absolute_difference_in_changes_between_members_as_percent_of_their_mean_size": 11.4}, "rev-vdW-DF2 against r²SCAN+rVV10": {"on_each_member's_sign": {"agree": 3, "disagree": 0}, "on_each_pair's_order": {"agree": 2, "disagree": 0, "too_close_to_tell": 1}, "mean_difference": -0.02, "mean_absolute_difference_as_percent_of_the_mean_size": 11.0, "mean_absolute_difference_in_changes_between_members_as_percent_of_their_mean_size": 18.2}, "RPBE against r²SCAN+rVV10": {"on_each_member's_sign": {"agree": 3, "disagree": 0}, "on_each_pair's_order": {"agree": 2, "disagree": 0, "too_close_to_tell": 1}, "mean_difference": 0.0467, "mean_absolute_difference_as_percent_of_the_mean_size": 38.4, "mean_absolute_difference_in_changes_between_members_as_percent_of_their_mean_size": 59.1}}}]}